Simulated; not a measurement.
{"fragment": "AlH3(N(CH3)3)", "formula": "AlC3H12N", "covered_by": "Al*, 12 in the cell, or 11.6 a nm²", "face": "Ir(111)", "about": "Part of a network of reactions for the thermal atomic layer deposition of Ir on itself. The slab was cut from the crystal at rev-vdW-DF2's lattice (a = 3.859 Å), and is 11.1 Å thick, with its lowest 67% of atoms held. In rev-vdW-DF2's tests of this slab with Cl, CO and an adatom, a finer k-mesh than the energies' moved an energy of adsorption by up to 0.02 eV (1.0%), a wider cell (where the site was the same) by 0.05 eV (2.3%), and more held layers by 0.06 eV (2.9%), where the percentages are of those energies' mean size.", "method": "Plane-wave PAW DFT in our DFT code. rev-vdW-DF2 made the structures and vibrations, from starts that learned potentials proposed, and r²SCAN+rVV10, optB88-vdW and RPBE are single points on those structures. optB88-vdW is close kin to rev-vdW-DF2, so their agreement shows little. RPBE has no dispersion, so it binds large fragments too weakly, to the slab and to each other. A star marks what is adsorbed. Energies are electronic, with no zero-point energy unless they say so. PET-MAD ran with D3 dispersion. The slab is Ir96, with its lowest 64 atoms held, in a cell of 1.03 nm² by 32.5 Å, with a dipole correction. Its k-mesh is 2×2 shifted for structures and 3×3 shifted for energies, which are extrapolated from a Gaussian smearing of 0.2 eV. Each energy had a search for lower electronic states. rev-vdW-DF2's also tested for a magnet, and the other methods have spin only where it found one. In a bond or a structure the slab's atoms are marked (s) and the layer's (l), and z is from the slab's highest atom under the layer alone. Atoms count as bonded within 1.22 times the sum of their covalent radii plus 0.1 Å, and hollows of different stacking aren't told apart. Wavenumbers are with the slab held still, so by the reduced mass the stretch of a bond to one of its atoms is too low, by up to about half where that atom is much the lighter. The layer is held still too, so the stretch of a heavy atom's bond to one of its light atoms can be several times too low. The layer serves as the surface. Its atoms stay near their places in the lowest arrangement found in which all touch the slab, and none of the slab's moves by over about 1.8 Å. Each energy is taken against that layer alone. Whatever the equation names is added to the whole layer. Whether such a layer would form, or last at a process's temperature, isn't tested here.", "the_layer_alone_in_rev-vdW-DF2": {"copies_by_their_bonds": {"Al to 3 Ir": 12}, "contacts_of_bonding_length_between_copies": {"Al–Al": 24}}, "known_errors": ["Against 9 binding energies of H, O and small molecules on Ru, Rh and Ir, derived from measurements, the mean absolute error was 0.33 eV (29% of the mean size) in rev-vdW-DF2, 0.49 (43%) in r²SCAN+rVV10, 0.33 (29%) in optB88-vdW and 0.29 (25%) in RPBE. In rev-vdW-DF2, all of them were too strong. RPBE's error is mostly that of NH₃ and two alkanes, which it binds too weakly or not at all. In rev-vdW-DF2, 7 differences between them of over 0.2 eV (0.61 on average) were 25% off, and 100% had the right sign. So rev-vdW-DF2 missed our pass mark (0.2 eV and 25%, with differences under 50% off and 85% right in sign). Trends between faces are barely tested. No measured case had a halogen, a precursor or a large ligand, or was on Mo or a compound.", "In all 26 whole reactions that were checked against tabulated enthalpies (of metal halides, carbonyls and RuO₄), all four methods put the way from the gaseous precursor to the film too far uphill, by a mean 1.6 to 1.9 eV a molecule (47% to 57% of the mean size). Their spread doesn't show this error, and how it's shared among the steps is unknown.", "That check is of clean faces. Among spectators only two values were checked, water's binding among O on Ru and CO's barrier to burning among O on Rh (with 0.44 of a layer, against the measured 0.5), and the mean absolute error was 0.18 eV (20% of the mean size) in rev-vdW-DF2, 0.33 (37%) in r²SCAN+rVV10, 0.18 (21%) in optB88-vdW and 0.27 (30%) in RPBE. These are too few for a pass.", "A lower arrangement may exist. A fragment that is no step's reactant has seldom had such a start.", "Of 161 random states and tops on covered faces, a search twice as long from another seed found one lower by over 0.1 eV for 29 (18%), by 1.12 eV at most, and only a higher one for 25. It found one for 1 of the 2 that had none.", "In 14 random cases with no spin in the narrower cells, VASP's r²SCAN+rVV10 gave the saddles' heights over their two ends within 0.008 eV of this program's on average (1.0% of their mean size), and 0.04 eV at worst."], "search": "The learned potential PET-MAD relaxed 112 starts, and then 96 changes to the lowest. The starts brought the free molecule down onto the layer, and as that could bond its centre to the surface, 72 more were docked. Another learned potential relaxed the lowest again, with more starts. DFT relaxed 4 of the proposed structures.", "reaction": "AlH3(N(CH3)3)(g) → AlH3(N(CH3)3)*", "its_energy_eV": {"covered": {"rev-vdW-DF2": -1.39, "r²SCAN+rVV10": -1.67, "optB88-vdW": -1.41, "RPBE": -0.56, "range": "1.11 eV, 88% of their mean size (0.28 eV without RPBE)", "signs": "agree"}, "clean": {"rev-vdW-DF2": -4.49, "r²SCAN+rVV10": -5.29, "optB88-vdW": -4.27, "RPBE": -3.33}}, "rise_from_the_clean_face_eV": {"rev-vdW-DF2": 3.1, "r²SCAN+rVV10": 3.62, "optB88-vdW": 2.86, "RPBE": 2.77, "range": "0.85 eV, 28% of their mean size (0.76 eV without RPBE)", "signs": "agree"}, "in_rev-vdW-DF2": {"bonded": "Al to 4 Al and 1 Ir; H to 1 Al (×3)", "bonded_on_the_clean_face": "Al to 3 Ir; H to 1 Ir (×3)", "bonds_to_the_slab_Å": {"Al1–Al(l)": [2.59, 2.71, 2.77, 3.0], "Al1–Ir(s)": [2.85], "H15–Al(l)": [1.72], "H16–Al(l)": [1.69], "H17–Al(l)": [1.66]}, "own_bonds_Å": {"Al1–N6": 2.15, "C2–N6": 1.48, "N6–C7": 1.48, "N6–C11": 1.48, "Al1–H15": 1.8, "Al1–H16": 1.8, "Al1–H17": 1.98}, "bader_charge_e": -0.86, "bader_charges_e": {"Al1": 1.62, "C2": 0.29, "N6": -1.1, "C7": 0.28, "C11": 0.29}, "work_function_eV": {"the_layer_alone": 4.6, "with_it": 3.06}, "wavenumbers_cm-1": "52 62 68 117 175 190 250 264 277 285 304 313 416 418 419 477 559 595 762 798 980 985 1033 1036 1079 1080 1090 1206 1226 1229 1385 1389 1403 1423 1427 1431 1432 1449 1453 1461 1486 1589 2920 2921 2926 2997 3006 3009 3040 3042 3044", "structure_Å": "Al1 0.00 0.00 3.23; C2 0.86 -0.13 6.10; H3 1.28 -1.10 5.82; H4 1.59 0.66 5.87; H5 0.65 -0.12 7.19; N6 -0.39 0.11 5.34; C7 -1.39 -0.94 5.68; H8 -1.61 -0.90 6.76; H9 -2.31 -0.76 5.11; H10 -0.99 -1.92 5.42; C11 -0.95 1.43 5.70; H12 -1.24 1.44 6.77; H13 -1.84 1.63 5.08; H14 -0.21 2.22 5.51; H15 0.34 -1.73 3.59; H16 1.76 0.13 3.59; H17 0.38 1.93 3.40; Ir(s) 0.55 -0.49 0.48; Al(l) 0.45 2.66 1.91; Al(l) -2.08 0.84 1.95; Al(l) 0.79 -2.39 2.07; Al(l) 2.42 0.20 2.04"}, "doubts": ["Some of these results are doubtful; see the notes after them."], "notes_on_the_results": {"doubts": ["AlH3(N(CH3)3)* moves an atom of the slab or the layer by 1.28 Å, so it doesn't simply lie on the face as that was cut.", "In rev-vdW-DF2 1 of 4 starts of AlH3(N(CH3)3)* didn't stay as they were. The lowest of those became AlH2(N(CH3)3)* + H*, 0.01 eV below the given state, which may be short-lived.", "On PET-MAD 40 of 112 starts of AlH3(N(CH3)3)* on the clean face broke up, so it may split as it lands. Its state is only the lowest that stayed whole."]}, "run_times": ["a search for a fragment's layers with the learned potential PET-MAD (116 atoms): 816 s on 16 vCPUs (AMD EPYC).", "anneals by molecular dynamics, and relaxations with a learned potential, and not DFT (108 atoms): 103 s on one shared H100.", "relaxations with a learned potential, and not DFT, 2 runs (108 to 125 atoms): 1 to 34 s each on one shared H100.", "rev-vdW-DF2 relaxation of a slab in our DFT code, 9 runs (108 to 125 atoms): 67 to 632 s each on 16 vCPUs (AMD EPYC).", "rev-vdW-DF2 single point on a slab in our DFT code, with a search for lower electronic states, 4 runs (108 to 125 atoms): 66 to 1,622 s each on 16 vCPUs (AMD EPYC, Intel Xeon).", "a search for a fragment's poses with the learned potential PET-MAD (125 atoms): 2,239 s on 16 vCPUs (AMD EPYC).", "r²SCAN+rVV10 single point on a slab in our DFT code, with a search for lower electronic states, 2 runs (108 to 125 atoms): 328 to 391 s each on 16 vCPUs (AMD EPYC, Intel Xeon).", "optB88-vdW single point on a slab in our DFT code, with a search for lower electronic states, 2 runs (108 to 125 atoms): 79 to 108 s each on 16 vCPUs (AMD EPYC).", "RPBE single point on a slab in our DFT code, with a search for lower electronic states, 2 runs (108 to 125 atoms): 74 to 89 s each on 16 vCPUs (AMD EPYC).", "rev-vdW-DF2 force constants of an adsorbate by finite differences in our DFT code, 3 runs (125 atoms): 1,090 to 1,408 s each on 16 vCPUs (AMD EPYC, Intel Xeon)."]}